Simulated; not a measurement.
{"fragment": "H2O", "formula": "H2O", "face": "IrSi(011)", "about": "Part of a network of reactions for the thermal atomic layer deposition of IrSi on itself. The slab was cut from the crystal at rev-vdW-DF2's lattice (a = 5.556, b = 3.295, c = 6.265 Å), and is 7.4 Å thick, with its lowest 50% of atoms held and Si outermost. In rev-vdW-DF2 it had the lowest surface energy, by only 1 to 3%, of 38 endings of 9 low-index faces that aren't polar, each in its smallest cell, at chemical potentials midway between those of the film's equilibria with its two neighbouring solids. In rev-vdW-DF2's tests of this slab with Cl, CO and an adatom, a finer k-mesh than the energies' moved an energy of adsorption by up to 0.03 eV (1.6%), and more held layers by 0.07 eV (4.1%), where the percentages are of those energies' mean size.", "method": "Plane-wave PAW DFT. rev-vdW-DF2 made the structures and vibrations, from starts that learned potentials proposed, and r²SCAN+rVV10, optB88-vdW and RPBE are single points on those structures. optB88-vdW is close kin to rev-vdW-DF2, so their agreement shows little, and RPBE has no dispersion, so it binds large fragments too weakly. A star marks what is adsorbed. Each fragment is alone in its cell on a clean face, where a film that grows is crowded and rough. Energies are electronic, with no zero-point energy unless they say so. The slab is Ir48Si48, with its lowest 48 atoms held, in a cell of 1.57 nm² by 22.5 Å, with a dipole correction. Its k-mesh is 2×2 shifted for structures and 2×2 shifted for energies, which are extrapolated from a Gaussian smearing of 0.2 eV. Each energy had a search for lower electronic states. rev-vdW-DF2's also tested for a magnet, and the other methods have spin only where it found one. Free molecules and solids were relaxed in rev-vdW-DF2 too, in cells and meshes of their own, and each method has one cutoff for them and the slab. Atoms count as bonded within 1.22 times the sum of their covalent radii plus 0.1 Å, and hollows of different stacking aren't told apart. Wavenumbers are with the slab held still, so by the reduced mass the stretch of a bond to one of its atoms is too low, by up to about half where that atom is much the lighter.", "search": "The learned potential PET-MAD relaxed 32 starts, which were made by docking it at random sites. It then tried 16 changes to the lowest. Another learned potential relaxed 96 more starts. DFT relaxed 4 of the proposed structures.", "known_errors": ["Against 9 binding energies of H, O and small molecules on Ru, Rh and Ir, derived from measurements, the mean absolute error was 0.33 eV (29% of the mean size) in rev-vdW-DF2, 0.49 (43%) in r²SCAN+rVV10, 0.33 (29%) in optB88-vdW and 0.29 (25%) in RPBE. In rev-vdW-DF2, all of them were too strong. RPBE's error is mostly that of NH₃ and two alkanes, which it binds too weakly or not at all. In rev-vdW-DF2, 7 differences between them of over 0.2 eV (0.61 on average) were 25% off, and 100% had the right sign. So rev-vdW-DF2 missed our pass mark (0.2 eV and 25%, with differences under 50% off and 85% right in sign). Trends between faces are barely tested. No measured case had a halogen, a precursor or a large ligand, or was on Mo or a compound.", "A random 75 early fragments were searched again, about three times as hard and from another seed. In rev-vdW-DF2 that found a state over 0.1 eV lower (3% of a mean formation energy) in 6 of them, by at most 0.8 eV. The larger ones among them had had about 50 to 65 starts on PET-MAD, where later ones have 112."], "adsorption_energy_eV": {"reaction": "H2O(g) → H2O*", "rev-vdW-DF2": -0.73, "r²SCAN+rVV10": -0.92, "optB88-vdW": -0.68, "RPBE": -0.33, "range": "0.59 eV, 89% of their mean size (0.24 eV without RPBE)", "signs": "agree"}, "desorption": {"about": "Whole, by detailed balance with an ideal gas, assuming that every collision sticks with no barrier, on 15 sites a nm². It may react sooner. The adsorbate's atoms vibrate harmonically on a rigid slab, with imaginary modes and those under 50 cm⁻¹ raised to that, which understates the entropy of what is loosely bound.", "°C": [200, 300, 400], "rev-vdW-DF2_zero_point_change_on_adsorbing_eV": 0.08, "free_energy_of_adsorption_at_10_Pa_eV": {"rev-vdW-DF2": [0.39, 0.61, 0.83], "r²SCAN+rVV10": [0.21, 0.43, 0.64], "optB88-vdW": [0.44, 0.66, 0.88], "RPBE": [0.79, 1.01, 1.23]}, "log10_rate_constant_per_s": {"rev-vdW-DF2": [8.5, 9.6, 10.4], "r²SCAN+rVV10": [6.5, 8.0, 9.0], "optB88-vdW": [9.0, 10.1, 10.8], "RPBE": [12.7, 13.1, 13.4], "range": [6.2, 5.1, 4.4], "range_without_RPBE": [2.5, 2.1, 1.8]}}, "in_rev-vdW-DF2": {"bonded": "O to 1 Si", "bonds_to_the_slab_Å": {"O1–Si(s)": [1.98]}, "own_bonds_Å": {"O1–H2": 0.99, "O1–H3": 0.99}, "bader_charge_e": -0.04, "bader_charges_e": {"O1": -1.22, "H2": 0.59, "H3": 0.59}, "work_function_eV": {"clean": 4.95, "with_it": 4.58}, "largest_move_of_a_slab_atom_Å": 0.06, "wavenumbers_cm-1": "88 105 224 268 637 689 1534 3365 3491", "poses_and_their_eV_above_it_on_the_structures_mesh": [["O to 1 Si", 0.0], ["O to 1 Si", 0.09]], "structure_Å": "O1 0.00 0.00 1.89; H2 0.88 0.45 1.83; H3 0.18 -0.96 1.99; Si(s) -0.61 0.19 0.01"}, "run_times": ["a search for a fragment's poses with the learned potential PET-MAD (99 atoms): 158 s on 16 vCPUs (AMD EPYC).", "relaxations with a learned potential, and not DFT (99 atoms): 18 s on one shared H100.", "rev-vdW-DF2 relaxation of a slab, 5 runs (96 to 99 atoms): 55 to 531 s each on 16 vCPUs (AMD EPYC, Intel Xeon).", "rev-vdW-DF2 single point on a slab, with a search for lower electronic states, 3 runs (96 to 99 atoms): 24 to 597 s each on 16 vCPUs (AMD EPYC, Intel Xeon).", "r²SCAN+rVV10 single point on a slab, with a search for lower electronic states, 2 runs (96 to 99 atoms): 126 to 457 s each on 16 vCPUs (AMD EPYC, Intel Xeon).", "optB88-vdW single point on a slab, with a search for lower electronic states, 2 runs (96 to 99 atoms): 24 to 33 s each on 16 vCPUs (AMD EPYC).", "RPBE single point on a slab, with a search for lower electronic states, 2 runs (96 to 99 atoms): 22 to 44 s each on 16 vCPUs (AMD EPYC, Intel Xeon).", "rev-vdW-DF2 force constants of an adsorbate by finite differences in the DFT code (99 atoms): 279 s on 16 vCPUs (AMD EPYC)."]}